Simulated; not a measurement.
{"formula": "CsPbMgCl6", "space_group": "P312", "property": "band gap", "method": {"name": "HSE06, without phonons or spin–orbit coupling, but for the values that name the coupling", "program": "dft", "known_error": "We have no test on such magnets, and in our tests on 44 magnetic insulators of 3d metals HSE06 missed the measured gap by 0.7 eV on average."}, "notes": ["Whether the gap is direct is judged in the zone of the magnetic cell, which is twice as large as the crystal's primitive cell and folds its bands.", "That is with the moments along c, and is only an estimate, since a magnet's band edges may be other states in the two methods.", "The remaining notes are on the crystal's structure and ground state.", "r²SCAN+rVV10 can choose the wrong magnetic order, or give one to a crystal that really has none."], "caution": "The crystal's structure or ground state is in some doubt; see the notes after the results.", "values": {"band_gap_eV": 0.76, "gap_type": "indirect", "least_direct_gap_eV": 0.92, "band_gap_with_spin_orbit_eV": 0.76, "sizes_of_the_largest_moments_within_atomic_spheres_μB": {"Pb": 0.2, "Cl": 0.11}}, "structure": {"cell": {"a": 6.752, "c": 7.677}, "sites": [["Cs", "1a", 0, 0, 0], ["Pb", "1d", "1/3", "2/3", 0.5], ["Mg", "1f", "2/3", "1/3", 0.5], ["Cl", "6l", 0.382, 0.0226, 0.3054]], "relaxed_in": "r²SCAN+rVV10", "starting_structure": "a calculated one from the Alexandria database"}, "ground_state": {"method": "r²SCAN+rVV10", "program": "dft", "energy_above_hull_meV_per_atom": 106, "band_gap_eV": 0.26, "band_gap_with_spin_orbit_eV": 0.25, "magnetic_order": "antiferromagnetic", "kind_of_order_is_decided_in_this_method": false}, "notes_on_the_results": {"notes": ["Spin–orbit coupling doesn't change the gap in r²SCAN+rVV10 on this structure, and so is taken not to change HSE06's.", "The coupling changes the ground state's gap by at most a third, and on average narrows its direct gaps by under a third of the least one, so the bands are taken not to be inverted by it.", "The remaining notes are on the crystal's structure and ground state.", "The magnetic order is undecided, since the lowest states are too close to rank with confidence.", "The gap depends on the order: in r²SCAN+rVV10 and on the same k-points, another state, with a net moment of 1.0 μB per formula unit, has a gap that is 0.10 eV narrower.", "By the formula's charges, its Pb has a partly filled s shell, so in the real crystal those ions may split into two valences, and have no moments. In our tests the lowest forms of BaBiO₃, SrBiO₃ and BiO₂ had two Bi sites and no moments."]}, "run_times": {"this_property": ["HSE06 single point with band energies, 2 runs (18 atoms, 12 k-points, bands at 3 k-points, spin-polarised): 1.9 to 3.1 min each on 16 vCPUs (Intel Xeon)."]}}